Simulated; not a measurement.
{"series": "added S (2 for each (1×1) cell), on bare (100) faces of the class: metallic nitride", "what_changes": "the material, and with it the slab's cell and thickness", "about": "These values are gathered from the members' own records, and the series may have further members that aren't given here. A pair of members is compared in the methods that have both. The methods disagree on it if two put it in opposite orders, each by more than any stated margin, and it's otherwise too close to tell if one is within that margin. Signs are counted likewise. A percentage is null where the mean size is within the margin. Agreement between methods doesn't show that they're right.", "quantities": [{"quantity": "the mean energy of 1/2 S₂(g) → S(surface), in eV", "methods_and_checks": ["r²SCAN+rVV10, on the lowest structures that a search on learned potentials and DFT's relaxations found. A mean or a change counts from the starting surface. RPBE and rev-vdW-DF2 are single points on the r²SCAN+rVV10 structures and lattice, and of those only rev-vdW-DF2 has dispersion. The cell keeps the untreated lattice, so a modified layer can be strained. Energies have no zero-point, thermal or spin–orbit terms, and none is a barrier. These values haven't been checked against measurements."], "members": [{"member": "bare HfN(100), at 19.6 per nm²", "note": "Back bonds broken in the cell: 45. Added atoms that lie beneath a neighbour: 10. Atoms other than H, N, O, S and halogens that lie over 1.2 Å from the starting places that they best match: 11 Hf (up to 5.2 Å; 6 lifted by over 1.5 Å, and at most 4.7). With so many moved, another matching of the atoms could give far fewer broken and new bonds. New bonds among the surface's own atoms: 7 Hf–N. Its own record lists a doubt.", "r²SCAN+rVV10": -1.72, "RPBE": -1.17, "rev-vdW-DF2": -1.48}, {"member": "bare ZrN(100), at 19.1 per nm²", "note": "Back bonds broken in the cell: 45. Added atoms that lie beneath a neighbour: 10. Atoms other than H, N, O, S and halogens that lie over 1.2 Å from the starting places that they best match: 11 Zr (up to 5.2 Å; 6 lifted by over 1.5 Å, and at most 4.7). With so many moved, another matching of the atoms could give far fewer broken and new bonds. New bonds among the surface's own atoms: 7 Zr–N. Its own record lists a doubt.", "r²SCAN+rVV10": -1.5, "RPBE": -0.93, "rev-vdW-DF2": -1.26}], "agreement": {"margin": 0.03, "all methods": {"on_each_member's_sign": {"agree": 2, "disagree": 0}, "on_each_pair's_order": {"agree": 1, "disagree": 0}}, "RPBE against r²SCAN+rVV10": {"on_each_member's_sign": {"agree": 2, "disagree": 0}, "on_each_pair's_order": {"agree": 1, "disagree": 0}, "mean_difference": 0.56, "mean_absolute_difference_as_percent_of_the_mean_size": 34.8, "mean_absolute_difference_in_changes_between_members_as_percent_of_their_mean_size": 9.1}, "rev-vdW-DF2 against r²SCAN+rVV10": {"on_each_member's_sign": {"agree": 2, "disagree": 0}, "on_each_pair's_order": {"agree": 1, "disagree": 0}, "mean_difference": 0.24, "mean_absolute_difference_as_percent_of_the_mean_size": 14.9, "mean_absolute_difference_in_changes_between_members_as_percent_of_their_mean_size": 0.0}}}, {"quantity": "the change of the work function, in eV", "methods_and_checks": ["r²SCAN+rVV10, on the lowest structures that a search on learned potentials and DFT's relaxations found. A mean or a change counts from the starting surface. RPBE and rev-vdW-DF2 are single points on the r²SCAN+rVV10 structures and lattice, and of those only rev-vdW-DF2 has dispersion. The cell keeps the untreated lattice, so a modified layer can be strained. Energies have no zero-point, thermal or spin–orbit terms, and none is a barrier. These values haven't been checked against measurements. A rebuilt layer's shift of levels depends on the structure that its search ended in, which all the methods share. In 76 such layers a second search moved it by a mean 22% (0.24 eV) in r²SCAN+rVV10, and by up to 2 eV, with a change of sign. It moved 78 plain overlayers' shifts by a mean 4%, and seven of those by 0.05 to 0.5 eV."], "members": [{"member": "bare HfN(100), at 19.6 per nm²", "note": "Its own record lists a doubt.", "r²SCAN+rVV10": 3.72, "RPBE": 3.65, "rev-vdW-DF2": 3.3}, {"member": "bare ZrN(100), at 19.1 per nm²", "note": "Its own record lists a doubt.", "r²SCAN+rVV10": 3.94, "RPBE": 3.78, "rev-vdW-DF2": 3.44}], "agreement": {"margin": 0.03, "all methods": {"on_each_member's_sign": {"agree": 2, "disagree": 0}, "on_each_pair's_order": {"agree": 1, "disagree": 0}}, "RPBE against r²SCAN+rVV10": {"on_each_member's_sign": {"agree": 2, "disagree": 0}, "on_each_pair's_order": {"agree": 1, "disagree": 0}, "mean_difference": -0.115, "mean_absolute_difference_as_percent_of_the_mean_size": 3.0, "mean_absolute_difference_in_changes_between_members_as_percent_of_their_mean_size": 40.9}, "rev-vdW-DF2 against r²SCAN+rVV10": {"on_each_member's_sign": {"agree": 2, "disagree": 0}, "on_each_pair's_order": {"agree": 1, "disagree": 0}, "mean_difference": -0.46, "mean_absolute_difference_as_percent_of_the_mean_size": 12.0, "mean_absolute_difference_in_changes_between_members_as_percent_of_their_mean_size": 36.4}}}]}